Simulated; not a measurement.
{"formula": "Hf2NbB2", "space_group": "P4/mbm", "property": "relaxed structure and formation energy", "method": {"name": "r²SCAN", "program": "dft", "known_error": "On alloys and other crystals with few anions or none in our tests, it missed measured formation enthalpies by 0.05 eV per atom and volumes by 1.5% on average. Its competing phases and elements may have used any of our builds. Put on one zero, their energies agreed within 0.13 meV per atom in nine of ten, but about one magnetic run in fifty ended in another state."}, "notes": ["A learned potential took the relaxation's first steps, and DFT finished it. No distortion of lower symmetry was looked for, except any that an order of spins or orbitals brings, so the crystal may be unstable against one.", "The values with spin–orbit coupling rest on a further run, with no atom moved. All the others leave it out.", "The hull is built from a list of measured and predicted phases of these elements, in the same method. Most of those were relaxed by a learned potential and then loosely by DFT, which in a few left the potential's cell as it was.", "In our tests the cohesive energies of 22 transition metals missed by 0.4 eV per atom on average, and a compound carries its elements' errors in proportion.", "The states at the Fermi level are averaged over about 0.1 eV.", "The formation energy is relative to hcp Hf, bcc Nb and α-rhombohedral B.", "Our list of phases has no other structure of this formula, so none was compared."], "structure": {"cell": {"a": 6.389, "c": 3.405}, "sites": [["Hf", "4g", 0.1826, 0.6826, 0], ["Nb", "2b", 0, 0, 0.5], ["B", "4h", 0.3984, 0.8984, 0.5]], "relaxed_in": "r²SCAN", "before_relaxation": {"source": "a calculated one from the Alexandria database", "space_group": "P4/mbm", "cell": {"a": 6.4, "c": 3.428}, "sites": [["Hf", "4g", 0.1823, 0.6823, 0], ["Nb", "2b", 0, 0, 0.5], ["B", "4h", 0.3988, 0.8988, 0.5]]}}, "values": {"formation_energy_eV_per_atom": -0.568, "energy_above_hull_meV_per_atom": 97, "cohesive_energy_eV_per_atom": 6.88, "band_gap_eV": 0.0, "states_at_fermi_level_per_eV_per_atom": 0.73, "unenhanced_sommerfeld_coefficient_mJ_per_K2_per_mol_of_atoms": 1.72, "density_g_per_cm3": 11.27, "volume_Å3_per_atom": 13.9, "magnetic_order": "none", "formation_energy_with_spin_orbit_eV_per_atom": -0.57, "band_gap_with_spin_orbit_eV": 0.0, "states_at_fermi_level_with_spin_orbit_per_eV_per_atom": 0.73, "dimensions_of_bonding": 3, "is_polar": false, "nearest_neighbours_Å": {"B–B": 1.84, "Hf–B": 2.54, "Nb–B": 2.63}, "neighbours": {"Hf": "6 B (4 at 2.54 and 2 at 2.59 Å), 4 Nb at 2.89 Å and 7 Hf (1 at 3.30, 4 at 3.31 and 2 at 3.40 Å)", "Nb": "4 B at 2.63 Å, 8 Hf at 2.89 Å and 2 Nb at 3.40 Å", "B": "1 B at 1.84 Å, 6 Hf (4 at 2.54 and 2 at 2.59 Å) and 2 Nb at 2.63 Å"}, "lowest_mixture_of_other_formulas": [{"formula": "HfB2", "space_group": "P6/mmm", "share_of_atoms": 0.4, "formation_energy_eV_per_atom": -1.07, "structure_is_from": "the Materials Project"}, {"formula": "Nb3B2", "space_group": "P4/mbm", "share_of_atoms": 0.333, "formation_energy_eV_per_atom": -0.713, "structure_is_from": "the Materials Project"}, {"formula": "Hf", "share_of_atoms": 0.267}], "energy_above_that_mixture_meV_per_atom": 97}, "notes_on_the_results": {"notes": ["No lower state came from starting with parallel or opposed spins."]}, "run_times": {"relaxation_and_ground_state": ["The learned potential PET-MAD, first guess at the structure, which DFT may not use (10 atoms): 12 s on 4 vCPUs (Intel Xeon).", "r²SCAN single point, 11 runs: from 10 s (10 atoms, 72 k-points, spin-polarised) to 70 s (20 atoms, 128 k-points, spin-polarised, light settings) on 4 vCPUs, summing to 5.2 min.", "r²SCAN single point, 2 runs (20 atoms, spin-polarised, light settings): 14 s (5×5×5 k-mesh) and 18 s (112 k-points) on 16 vCPUs (AMD EPYC).", "r²SCAN relaxation (10 atoms, 252 k-points, 4 steps): 29 s on 4 vCPUs (Intel Xeon).", "r²SCAN single point with band energies (10 atoms, 288 k-points, bands at 156 k-points): 9 s on 16 vCPUs (Intel Xeon).", "r²SCAN single point with density of states (10 atoms, 225 k-points, 1,800-point k-mesh for the density of states): 10 s on 16 vCPUs (AMD EPYC).", "r²SCAN+SOC single point with density of states (10 atoms, 225 k-points, 1,800-point k-mesh for the density of states): 27 s on 16 vCPUs (AMD EPYC).", "Together these used 44 vCPU-minutes."]}}